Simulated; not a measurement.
{"formula": "TlPb2AlF8", "space_group": "P-1", "property": "refractive index and optical absorption", "method": {"name": "r²SCAN by independent particles, moved to HSE06's gap, without excitons, local fields, phonons or spin–orbit coupling", "program": "dft", "known_error": "In our tests on 54 crystals with direct gaps over 1.2 eV, it missed the refractive index measured below the gap by 3% on average, while Abbe numbers were about a quarter too high, and absorption near the edge was often only half the measured."}, "notes": ["If p, d or f levels of Tl and Pb form a band edge, spin–orbit coupling mixes them, which can brighten a weak or forbidden transition, though not one that parity forbids, and can shrink the spread between polarisations.", "The onsets share the error of HSE06's gap. In our tests on ten halides of Tl or Pb, HSE06 without spin–orbit coupling missed the measured gap by 0.3 eV on average, either way.", "In our tests on five halides of Tl or Pb, HSE06's gap with the coupling was 0.4 to 1.0 eV narrower than the measured one.", "Coordinates of k are in the reciprocal axes of the conventional cell.", "The remaining notes are on the crystal's structure and ground state.", "Without spin–orbit coupling, the gap in r²SCAN of a halide of Tl or Pb is typically about 10% too narrow.", "With spin–orbit coupling a gap in r²SCAN is usually too narrow, so it needn't be nearer the real one than the gap without."], "caution": "Some of these results are doubtful; see the notes after them.", "structure": {"cell": {"a": 5.086, "b": 5.494, "c": 7.401, "alpha": 98.91, "beta": 112.09, "gamma": 85.42}, "sites": [["Tl", "1a", 0, 0, 0], ["Pb", "2i", 0.4281, 0.4869, 0.7238], ["Al", "1b", 0, 0, 0.5], ["F", "2i", 0.0729, 0.259, 0.4036], ["F", "2i", 0.3087, 0.0789, 0.7288], ["F", "2i", 0.2191, 0.7995, 0.3954], ["F", "2i", 0.2325, 0.5548, -0.0387]], "relaxed_in": "r²SCAN", "starting_structure": "a calculated one from the Alexandria database"}, "values": {"refractive_index_at_long_wavelengths": 1.74, "electronic_permittivity": 3.02, "refractive_index_at_589_nm": 1.77, "refractive_index_at_589_nm_by_polarisation": {"at 30° from a": 1.75, "at 31° from b": 1.77, "at 34° from c": 1.79}, "birefringence_at_long_wavelengths": 0.039, "birefringence_at_589_nm": 0.043, "abbe_number": 35, "onset_of_direct_absorption_at_1_per_μm_eV": 5.43, "onset_above_band_gap_eV": 0.1, "onset_of_direct_absorption_at_10_per_μm_eV": 5.53, "direct_absorption_at_589_nm_per_μm": 0, "efficiency_of_an_ideal_solar_cell_0.5_μm_thick_by_direct_absorption_percent": 0.0}, "ground_state": {"method": "r²SCAN", "program": "dft", "energy_above_hull_meV_per_atom": 44, "magnetic_order": "none"}, "notes_on_the_results": {"notes": ["Every transition is moved up by 0.73 eV, which makes the least direct gap 5.33 eV, as in HSE06. That is also its band gap.", "The transition across r²SCAN's least direct gap, at the zone-boundary point k = (0, 0.5, −0.5), is weak: its Kane energy 2|p|²/m is 0.72 eV, as a mean over polarisations. The first transition at that point whose mean Kane energy is 1 eV or more lies 0.15 eV higher.", "Some polarisation reaches 1 per μm at 5.35 eV, and at 5.52 eV all of them do, a spread of 0.17 eV. The first polarisation lies at 39° from c and the last at 27° from a, 84° apart.", "Up to 12 eV, the mean ε₂, smoothed by 0.1 eV, has peaks of 4.0 at 7.2 eV and 3.8 at 8.8 eV.", "Spin–orbit coupling, which is left out, narrows the least direct gap by 0.25 eV, and may move the onsets by as much.", "The remaining notes are on the crystal's structure and ground state.", "The crystal's relaxation moved far from the starting structure."]}, "run_times": {"this_property": ["HSE06 single point with band energies (12 atoms, 36 k-points, bands at 10 k-points): 22 s on 16 vCPUs (Intel Xeon).", "r²SCAN single point with independent-particle optics (12 atoms, 100 k-points, 50-point k-mesh for the optics, 90 bands, k·p interpolation between the k-points): 59 s on 4 vCPUs (Intel Xeon).", "r²SCAN single point with independent-particle optics (12 atoms, 100 k-points, 1 k-point for the optics, 25 empty bands): 30 s on 4 vCPUs (Intel Xeon).", "Together these used 12 vCPU-minutes."]}}